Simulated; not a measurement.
{"formula": "Zn2SnGeP4", "space_group": "I-4", "property": "Seebeck coefficient against doping and temperature", "of": {"carriers": "electrons"}, "method": {"name": "Boltzmann equation at a constant relaxation time, on r²SCAN's bands with spin–orbit coupling", "program": "The DFT code and BoltzTraP2 26.3.1"}, "notes": ["BoltzTraP2 interpolated the bands from 533 k-points that symmetry leaves distinct, and misses further points near the edges by about 1 meV.", "Each mass is that of one parabolic band with as many electrons and the same conductivity or Seebeck coefficient.", "The values without an axis are for grains of all orientations side by side.", "While one sign of carrier conducts, the coefficient depends on how the relaxation time changes with energy, and not on its length. The second set of values has scattering in proportion to the density of states, which in doped crystals missed measurements by more, nearly always falling short, and sometimes had the wrong sign.", "Doping only moves the Fermi level in the static crystal's bands, which is crude at 10²¹ per cm³. Phonon drag and polarons are left out, and whether the crystal can be so doped or so heated isn't calculated.", "The remaining notes are on the crystal's structure and ground state.", "The gap in r²SCAN is typically 20 to 30% too narrow, by our tests."], "caution": "Some of these results are doubtful; see the notes after them.", "structure": {"cell": {"a": 5.548, "c": 11.036}, "sites": [["Zn", "2a", 0, 0, 0], ["Zn", "2c", 0, 0.5, 0.25], ["Sn", "2b", 0, 0, 0.5], ["Ge", "2d", 0, 0.5, 0.75], ["P", "8g", 0.2349, 0.2417, 0.8694]], "relaxed_in": "r²SCAN", "starting_structure": "a calculated one from the Open Quantum Materials Database"}, "values": {"net_doping_per_cm3": [1e+18, 1e+19, 1e+20, 1e+21], "seebeck_coefficient_microvolt_per_K": {"300 K": [-401, -219, -117, -61], "600 K": [-572, -380, -221, -111], "900 K": [-678, -482, -298, -149]}, "seebeck_coefficient_with_scattering_by_density_of_states_microvolt_per_K": {"300 K": [-324, -140, -7, -22], "600 K": [-435, -241, -78, -36], "900 K": [-522, -325, -146, -52]}, "seebeck_coefficient_by_axis_microvolt_per_K": {"a": {"300 K": [-402, -219, -113, -64], "600 K": [-571, -379, -221, -116], "900 K": [-680, -484, -301, -154]}, "c": {"300 K": [-399, -218, -126, -55], "600 K": [-575, -383, -223, -101], "900 K": [-673, -477, -291, -136]}}, "conductivity_over_relaxation_time_1e18_per_ohm_m_s": {"300 K": [0.1, 0.97, 8.0, 59], "600 K": [0.079, 0.78, 7.1, 57], "900 K": [0.066, 0.65, 6.3, 54]}, "conductivity_over_relaxation_time_by_axis_1e18_per_ohm_m_s": {"a": {"300 K": [0.1, 1.0, 8.3, 60], "600 K": [0.082, 0.81, 7.3, 59], "900 K": [0.068, 0.68, 6.5, 56]}, "c": {"300 K": [0.092, 0.88, 7.4, 56], "600 K": [0.074, 0.73, 6.7, 53], "900 K": [0.061, 0.61, 5.8, 48]}}, "undoped_seebeck_coefficient_microvolt_per_K": {"900 K": -65}, "undoped_seebeck_coefficient_with_scattering_by_density_of_states_microvolt_per_K": {"900 K": -312}, "undoped_seebeck_coefficient_by_axis_microvolt_per_K": {"a": {"900 K": -88}, "c": {"900 K": -18}}, "undoped_conductivity_over_relaxation_time_1e18_per_ohm_m_s": {"900 K": 0.0023}, "undoped_conductivity_over_relaxation_time_by_axis_1e18_per_ohm_m_s": {"a": {"900 K": 0.0023}, "c": {"900 K": 0.0022}}, "undoped_carriers_of_each_sign_per_cm3": {"900 K": 1.8e+16}, "fermi_level_above_the_conduction_band_bottom_eV": {"300 K": [-0.05, 0.02, 0.12, 0.3], "600 K": [-0.18, -0.06, 0.08, 0.28], "900 K": [-0.36, -0.18, 0.01, 0.25]}, "conductivity_mass_in_electron_masses": {"300 K": [0.28, 0.29, 0.35, 0.48], "600 K": [0.36, 0.36, 0.4, 0.49], "900 K": [0.43, 0.43, 0.45, 0.53]}, "seebeck_mass_in_electron_masses": {"300 K": [0.49, 0.52, 0.94, 2.1], "600 K": [0.92, 0.96, 1.2, 2.0], "900 K": [1.4, 1.4, 1.6, 2.0]}, "highest_power_factor_over_relaxation_time_1e10_W_per_m_K2_s": {"300 K": 22, "600 K": 70, "900 K": 120}, "doping_at_that_power_factor_per_cm3": {"300 K": 1e+21, "600 K": 1e+21, "900 K": 1e+21}, "seebeck_coefficient_at_that_power_factor_microvolt_per_K": {"300 K": -61, "600 K": -111, "900 K": -149}, "with_a_coefficient_of_at_least_100_microvolt_per_K": {"highest_power_factor_over_relaxation_time_1e10_W_per_m_K2_s": {"300 K": 14}, "doping_at_that_power_factor_per_cm3": {"300 K": 2e+20}, "seebeck_coefficient_at_that_power_factor_microvolt_per_K": {"300 K": -100}}, "gap_of_these_bands_eV": 1.38}, "ground_state": {"method": "r²SCAN", "program": "dft", "energy_above_hull_meV_per_atom": 7, "magnetic_order": "none"}, "notes_on_the_results": {"notes": ["The bands have a gap of 1.38 eV, against a gap of 1.40 eV without spin–orbit coupling.", "Within 0.3 eV of their bottom, the conduction bands have minima at the zone-boundary point k = (0.5, 0.5, 0) (2 valleys), at a point near k = (0.13, 0.01, 1) (4 valleys, 0.12 eV higher), at Γ (one valley, 0.15 eV higher), at the zone-boundary point k = (0.5, 0.5, 0) (2 valleys, 0.23 eV higher) and further off at other points. Here k is in the reciprocal axes of the conventional cell. Valleys with a barrier of under 15 meV between them count as one.", "The undoped values hang on the gap, and the coefficient above all on the assumption that electrons and holes have the same relaxation time. At 900 K they hold only for a perfect crystal, since a real one's defects can outnumber so few carriers. At 300 and 600 K the gap is too wide for the sums to give them.", "The highest power factor is sought among the dopings of 10¹⁷ to 10²¹ per cm³ that give the coefficient the carriers' own sign, and leave the Fermi level within 0.5 eV of the gap. At 300, 600 and 900 K it is still rising at one of those limits. At 300 K its coefficient is under 100 μV/K in size, so the carriers' own conduction of heat would leave a poor thermoelectric."], "on_the_method": {"known_error": "In our only tests with gaps over 1 eV in r²SCAN, on three oxides and TiCoSb, whose gaps reach 2.2 eV, it fell short of all 14 measured coefficients, typically by a third."}}, "run_times": {"this_property": ["r²SCAN+SOC single point with band energies, 4 runs (8 atoms, 4×4×4 k-mesh): from 15 s (bands at 39 k-points) to 53 s (bands at 264 k-points) on 16 vCPUs (AMD EPYC), summing to 2.2 min.", "BoltzTraP2, band interpolation and Boltzmann transport (8 atoms, 16 bands, 533 irreducible k-points): 30 s on 4 vCPUs (AMD EPYC).", "BoltzTraP2, band interpolation and search for valleys (8 atoms, 16 bands, 533 irreducible k-points): 29 s on 4 vCPUs (AMD EPYC).", "Together these used 39 vCPU-minutes."]}}